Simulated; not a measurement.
{"property": "binding energies and charge levels of a defect pair", "host": "wurtzite GaN", "formula": "GaN", "space_group": "P6_3mc", "defect": "Ge on a site of Ga next to Li on a site of Ga", "symbol": "Ge_Ga–Li_Ga", "method": "The defects' values and the gaps are calculated by DFT, and not measured. The main ones are the hybrid HSE06's, with r²SCAN's beside them where those were obtained. The program is the DFT code (and for some runs version 0.2.0), a plane-wave PAW code, at 420 eV, with one mean-value k-point in each supercell. In every functional the cell is held at r²SCAN's lattice, and the host's sites and the distances between them are r²SCAN's. At each charge r²SCAN relaxed many starts in the small cell (sites, bonds made or broken, spins and random moves), and the best of those in the main cell. HSE06 then relaxed the best few at the charges that might be stable, with further starts where a carrier might settle on one atom. Charged cells have Kumagai and Oba's correction (Phys. Rev. B 89, 195205), by our own code, with the static permittivity. Band edges are the perfect crystal's in the same functional, a hybrid's from a coarse mesh plus r²SCAN's change to a fine one, and they aren't shifted to the measured gap. As a check of the size, r²SCAN's lowest structures were relaxed again in the large cell. There is no spin–orbit coupling, dispersion term or vibrational energy. Each run's spin is collinear and fixed. Open shells with no net spin were tried only on dangling bonds in a covalent crystal, or where some moments had turned over by themselves. Holes on separate anions were mostly tried only with parallel spins, so their net spin is undecided.", "known_error": "Against 60 measured levels of pairs, most of them in Si and none a deep one in an oxide, this method's HSE06 missed by 0.09 eV on average and by at most 0.42, so close levels or spins may be in the wrong order, and 14 of the 60 came out metastable or at or beyond a band's edge. Against 18 measured binding energies HSE06 missed by 0.21 eV on average and by at most 0.74, nearly always binding too strongly. Other functionals' values weren't checked against measurements. Levels in wide-gap oxides and nitrides are probably less sure, since they move with the share of exact exchange. The large cell moved about 95% of r²SCAN's levels and bindings by 0.09 eV or less, though it tends to move a layered host's further. Searching 61 defects again, with three times the random moves, found a lower state in HSE06 for 5 of them, by 0.2 to 0.5 eV, and at 7 of 183 stable charges.", "definitions": "The two parts are nearest neighbours of their kinds of site, and an interstitial lies beside its partner or on an atom beside it. A binding energy is the separate parts' energy less the pair's, so it's positive where they attract. At a fixed charge the parts share it in the cheapest way that their counted states allow, which may leave a hole (h⁺) or an electron (e⁻) to the crystal. At a given Fermi level each has its own stable charge, and electrons come and go at that level. A neutral defect is the lowest of its neutral state and its charged ones with their carriers given to the crystal, at the band's edge or self-trapped. Each charge has the lowest sites, shape and spin that were found for it, so a level may join states on unlike sites. Levels are thermodynamic. Stable charges, structures and unlabelled values are HSE06's. A level at or just beyond an edge is of a localised state, and may lie inside the real gap, above all where HSE06's is too narrow. Another functional's values are for the same charges, from its own valence band, and may lie outside its own gap. They're left out where no such state was obtained in it, or its lowest isn't counted. A state isn't counted if a carrier has over 30% of its weight spread on the far half of the atoms, so shallow, hydrogen-like levels are missing, and such a donor or acceptor shows as charged across the gap. Nor is one in which the host breaks down at an extreme charge, by joining its anions with more holes than the parts bring or by further atoms leaving their sites, though most that have a milder charge's shape do count, as do most pairs with v_O at +2. Such states weren't searched in full. A state's energy is its cell's less the perfect cell's, with its electrons exchanged at the valence band's top and no reservoir for its atoms. Its nearest atoms are in Å from its middle. An atom's moment is the spin in its share of the cell, which can be a neighbour's dangling bond's. A small v is a vacancy.", "notes_with_values_in_HSE06_unless_they_name_another_method": ["Some of these results are doubtful; see the notes after them."], "band_gap_eV": {"HSE06": 3.2, "r2SCAN": 2.35}, "binding_energies": {"at_fixed_charge": [{"reaction": "Ge_Ga(+1) + Li_Ga(0) → Ge_Ga–Li_Ga(+1)", "binding_eV": {"HSE06": 0.3, "r2SCAN": 0.32, "r2SCAN_in_the_large_cell": 0.34}}, {"reaction": "Ge_Ga(+1) + Li_Ga(-1) → Ge_Ga–Li_Ga(0)", "binding_eV": {"HSE06": 0.66, "r2SCAN": 0.65, "r2SCAN_in_the_large_cell": 0.65}}, {"reaction": "Ge_Ga(+1) + Li_Ga(-2) → Ge_Ga–Li_Ga(-1)", "binding_eV": {"HSE06": 1.03, "r2SCAN": 1.02, "r2SCAN_in_the_large_cell": 1.0}}], "by_fermi_level_in_HSE06": [{"fermi_level": "the valence band's top", "reaction": "Ge_Ga(+1) + Li_Ga(+1) + e⁻ → Ge_Ga–Li_Ga(+1)", "doubt": "Undecided, since in HSE06 it would move by -0.6 eV with the rearranged states that aren't counted.", "binding_eV": {"HSE06": 0.25}}, {"fermi_level": "mid-gap", "reaction": "Ge_Ga(+1) + Li_Ga(-2) → Ge_Ga–Li_Ga(-1)", "binding_eV": {"HSE06": 1.03}}, {"fermi_level": "the conduction band's bottom", "reaction": "Ge_Ga(+1) + Li_Ga(-2) → Ge_Ga–Li_Ga(-1)", "binding_eV": {"HSE06": 1.03}}], "between_neutral_defects_in_HSE06": {"binding_eV": {"HSE06": 3.26}, "with_their_carriers_in_the_crystal": ["Ge_Ga(+1)"]}, "further_apart_in_r2SCAN": {"charge": -1, "about": "Some pairings beyond nearest neighbours, on the nearest pair's kinds of site, each relaxed once at its spin, with no search. A negative energy means that it's bound more strongly.", "pairings": [{"sites_apart_Å": 4.5, "energy_above_the_nearest_pair_eV": {"r2SCAN": 0.33}}, {"sites_apart_Å": 4.5, "energy_above_the_nearest_pair_eV": {"r2SCAN": 0.34}}, {"sites_apart_Å": 4.5, "energy_above_the_nearest_pair_eV": {"r2SCAN": 0.35}}]}}, "stable_charges_in_HSE06": [1, 0, -1], "charge_transition_levels": [{"transition": "(+1/0)", "above_valence_band_eV": {"HSE06": 0.24, "r2SCAN": -0.07, "r2SCAN_in_the_large_cell": -0.07}, "below_conduction_band_in_HSE06_eV": 2.96}, {"transition": "(0/-1)", "above_valence_band_eV": {"HSE06": 0.8, "r2SCAN": 0.36, "r2SCAN_in_the_large_cell": 0.37}, "below_conduction_band_in_HSE06_eV": 2.4}], "parts_alone": {"Ge_Ga": {"stable_charges_in_HSE06": [1], "charge_transition_levels": []}, "Li_Ga": {"stable_charges_in_HSE06": [1, 0, -1, -2], "charge_transition_levels": [{"transition": "(+1/0)", "above_valence_band_eV": {"HSE06": 0.05, "r2SCAN": -0.15, "r2SCAN_in_the_large_cell": -0.08}, "below_conduction_band_in_HSE06_eV": 3.15}, {"transition": "(0/-1)", "above_valence_band_eV": {"HSE06": 0.59, "r2SCAN": 0.26, "r2SCAN_in_the_large_cell": 0.24}, "below_conduction_band_in_HSE06_eV": 2.61}, {"transition": "(-1/-2)", "above_valence_band_eV": {"HSE06": 1.17, "r2SCAN": 0.72, "r2SCAN_in_the_large_cell": 0.72}, "below_conduction_band_in_HSE06_eV": 2.03}]}}, "states": [{"method": "HSE06", "charge": 1, "stable_for_fermi_levels_eV": [0.0, 0.24], "net_spin_μB": 2, "structure": "One Ge lies on a 4-fold site of Ga, with 4 N at 1.83 to 1.90 Å. One Li lies on a 4-fold site of Ga, with 4 N at 1.92 to 2.33 Å. Those two atoms are 3.08 Å apart. Its largest moments, in μB, are 0.77 on N and 0.76 on N.", "energy_eV": {"HSE06": 3069.264}, "of_which_Kumagai_Oba_correction_eV": 0.061, "nearest_atoms": ["Ge 0.75 1.34 0.06", "Li -0.75 -1.34 -0.06", "N -0.78 0.54 -0.55", "N 2.30 0.46 -0.53", "N 0.78 3.14 -0.53", "N 0.77 1.35 1.96", "N 0.80 -2.38 -0.55", "N -2.60 -2.44 -0.63", "N -0.83 -1.42 2.26"]}, {"method": "HSE06", "charge": 0, "stable_for_fermi_levels_eV": [0.24, 0.8], "net_spin_μB": 1, "structure": "One Ge lies on a 4-fold site of Ga, with 4 N at 1.83 to 1.89 Å. One Li lies on a 4-fold site of Ga, with 4 N at 1.95 to 2.43 Å. Those two atoms are 2.99 Å apart. Its largest moments, in μB, are 0.79 on N.", "energy_eV": {"HSE06": 3069.499}, "of_which_Kumagai_Oba_correction_eV": 0, "nearest_atoms": ["Ge 0.00 -0.93 -1.17", "Li 0.00 0.93 1.17", "N 0.00 -1.01 0.66", "N 0.00 0.85 -1.81", "N -1.54 -1.80 -1.83", "N 1.54 -1.81 -1.83", "N 1.66 1.87 0.76", "N -1.66 1.87 0.76", "N 0.00 0.93 3.60"], "next_state_found": {"method": "HSE06", "higher_by_eV": {"HSE06": 0.48}, "net_spin_μB": 1, "structure": "One Ge lies on a 4-fold site of Ga, with 4 N at 1.86 to 1.89 Å. One Li lies on a 4-fold site of Ga, with 4 N at 1.96 to 2.42 Å. Those two atoms are 3.43 Å apart. Its largest moments, in μB, are 0.72 on N."}}, {"method": "HSE06", "charge": -1, "stable_for_fermi_levels_eV": [0.8, 3.2], "net_spin_μB": 0, "structure": "One Ge lies on a 4-fold site of Ga, with 4 N at 1.82 to 1.90 Å. One Li lies on a 4-fold site of Ga, with 4 N at 2.02 to 2.10 Å. Those two atoms are 3.17 Å apart.", "energy_eV": {"HSE06": 3070.296}, "of_which_Kumagai_Oba_correction_eV": 0.243, "nearest_atoms": ["Ge 0.00 -0.93 -1.28", "Li 0.00 0.93 1.28", "N 0.00 -1.03 0.54", "N 0.00 0.84 -1.93", "N -1.54 -1.81 -1.95", "N 1.54 -1.82 -1.95", "N -1.66 1.87 0.62", "N 1.66 1.87 0.62", "N 0.00 0.91 3.31"]}], "search": {"charges_tried": [-3, -2, -1, 0, 1, 2, 3, 4, 5], "r2SCAN_relaxations_in_the_small_cell": 459, "r2SCAN_relaxations_in_the_main_cell": 33, "HSE06_relaxations": 16}, "host_crystal": {"lattice": "relaxed in r²SCAN", "primitive_cell_Å": ["3.1830 0.0000 0.0000", "-1.5915 2.7566 0.0000", "0.0000 0.0000 5.1833"], "atoms_Å": ["Ga 0.0000 1.8377 0.0001", "Ga 1.5915 0.9189 2.5917", "N 0.0000 1.8377 1.9530", "N 1.5915 0.9189 4.5447"], "static_permittivity_in_r2SCAN_xx_yy_zz": [9.6, 9.6, 10.6], "supercells": {"small": {"atoms": 72, "nearest_image_Å": 9.9}, "main": {"atoms": 156, "nearest_image_Å": 12.6, "matrix": [[3, -1, 1], [-2, -3, 2], [1, -2, -2]], "k_point": [0.23, 0.27, 0.25]}, "large": {"atoms": 312, "nearest_image_Å": 16.4}}}, "notes_on_the_results": {"notes_with_values_in_HSE06_unless_they_name_another_method": ["Li_Ga(+1) has another spin within 0.1 eV, so its spin is undecided.", "Li_Ga(+3) has a state in which atoms of the host have joined or left their sites to take the further holes, which isn't counted. It would lie under the less positive charges for a Fermi level below 0.22 eV.", "Li_Ga(+4) has a state in which atoms of the host have joined or left their sites to take the further holes, which isn't counted. It would lie under the less positive charges for a Fermi level below 0.18 eV."]}, "run_times": ["search of many r²SCAN relaxations, four at a time, in the small cell, 13 runs (72 atoms): 439 to 2,900 s each on 16 vCPUs (AMD EPYC, Intel Xeon).", "r²SCAN relaxation, in the main cell, 38 runs: 49 to 338 s each on 8 vCPUs (AMD EPYC, Intel Xeon).", "HSE06 band edges, in the primitive cell (4 atoms): 11 s on 32 vCPUs (AMD EPYC).", "r²SCAN band edges, in the primitive cell, 2 runs (4 atoms): 6 to 9 s each on 32 vCPUs (AMD EPYC).", "HSE06 relaxation, in the main cell, 17 runs: 6 to 18 s each on one H100.", "r²SCAN relaxation, in the large cell: 58 s on 32 vCPUs (AMD EPYC).", "r²SCAN relaxation, in the large cell, 3 runs: 6 to 12 s each on one H100."]}